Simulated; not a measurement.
{"formula": "Y3ScO6", "space_group": "Ia-3", "property": "point defect", "of": {"defect": "O vacancy"}, "method": {"name": "DD-RSH-CAM supercell at one k-point, with the atoms held where r²SCAN left them after a search in PBEsol, and corrected for its size", "program": "VASP 6.6.1, with our DFT code for the band gap and the permittivities, and pydefect 0.10.1 for the correction", "known_error": "Seven anion vacancies' levels were 0.2 eV from measured ones on average."}, "notes": ["Charges from +2 to −2 were calculated, in a supercell of 80 atoms whose images lie 10.4 Å apart. There, at one mean-value k-point, away from Γ, VASP relaxed eleven defect structures with PBEsol, and then, with r²SCAN, the best at each charge that the defect held. A relaxation stops, often at its first step in the second functional, once it is predicted to gain under 4 meV more in the first or 8 meV in the second, and that gain is counted. One that runs out of steps may have up to 50 meV left. The size correction (after Kumagai and Oba) uses a static permittivity of 14.5.", "In our tests on nine oxides of Zn, Cd or main-group metals, DD-RSH-CAM's gap was always wider than the measured one, by 0.7 eV on average. So this gap may be too wide, and levels may lie nearer one edge or both than is given.", "The remaining notes are on the crystal's structure and ground state.", "The gap in r²SCAN is typically 20 to 30% too narrow, by our tests."], "caution": "Some of these results are doubtful; see the notes after them.", "structure": {"cell": {"a": 10.421}, "sites": [["Y", "24d", 0.2856, 0, 0.25], ["Sc", "8a", 0, 0, 0], ["O", "48e", 0.0921, 0.1357, 0.6277]], "relaxed_in": "r²SCAN", "starting_structure": "an ordered model of a disordered alloy, made by putting other elements into a structure from the Materials Project or the Crystallography Open Database and relaxing it with the learned potential PET-OMat"}, "values": {"host_band_gap_eV": 6.72, "stable_charges": [2, 1, 0, -1, -2], "transition_levels": [{"charges": "+2/+1", "above_valence_band_eV": 4.05, "below_conduction_band_eV": 2.67}, {"charges": "+1/0", "above_valence_band_eV": 5.16, "below_conduction_band_eV": 1.57}, {"charges": "0/-1", "above_valence_band_eV": 6.16, "below_conduction_band_eV": 0.56}, {"charges": "-1/-2", "above_valence_band_eV": 6.51, "below_conduction_band_eV": 0.21}]}, "ground_state": {"method": "r²SCAN", "program": "our DFT code", "energy_above_hull_meV_per_atom": 29, "magnetic_order": "none"}, "notes_on_the_results": {"notes": ["VASP then ran DD-RSH-CAM on five of the defect's structures and on the perfect cell, with the atoms held. Those are the states that were stable in r²SCAN or might become so, and the hybrid hasn't tested any other charge. The valence-band top is the perfect cell's highest level, moved by r²SCAN's step from its k-point to the true top, and the gap of 6.7 eV is DD-RSH-CAM's by our DFT code. DD-RSH-CAM's share of exact exchange falls from 100% at short range to 26% at long range, which is the inverse of the crystal's electronic permittivity, and is half way between at 0.3 Å.", "As the Fermi level rises through the gap, the defect's charge goes from +2 to +1, then 0, then −1, then −2. (+2/+1) lies 4.05 eV above the valence-band top and 2.67 eV below the conduction-band bottom. (+1/0) lies 5.16 eV above the valence-band top and 1.57 eV below the conduction-band bottom. (0/−1) lies 6.16 eV above the valence-band top and 0.56 eV below the conduction-band bottom. (−1/−2) lies 6.51 eV above the valence-band top and 0.21 eV below the conduction-band bottom.", "Counting from the valence-band top, the study from r²SCAN's energies, in HSE06's gap of 5.4 eV, has (+2/+1) at 3.05 eV; (+1/0) at 4.16 eV; (0/−1) at 4.98 eV; (−1/−2) at 5.31 eV. That puts (+2/+1) 2.31 eV, (+1/0) 1.21 eV, (0/−1) 0.39 eV and (−1/−2) 0.06 eV below HSE06's conduction-band bottom.", "At a charge of +2, its nearest Sc (at first 2.17 Å away) moves about 0.3 Å outwards, and its 3 nearest Y (at first 2.25 to 2.29 Å away) move about 0.2 Å outwards. At a charge of +1, with one unpaired electron and 66% of the atoms' spin on three Y, its nearest Sc (at first 2.17 Å away) moves about 0.2 Å outwards, and its 3 nearest Y (at first 2.25 to 2.29 Å away) move about 0.1 Å outwards. At a charge of 0, its nearest Sc (at first 2.17 Å away) moves about 0.1 Å outwards, and its 3 nearest Y (at first 2.25 to 2.29 Å away) move about 0.05 Å outwards. At a charge of −1, with one unpaired electron and 53% of the atoms' spin on two Y and one Sc, its nearest Sc (at first 2.17 Å away) moves about 0.05 Å outwards, and its 3 nearest Y (at first 2.25 to 2.29 Å away) move by under 0.05 Å on average. At a charge of −2, its nearest Sc (at first 2.17 Å away) moves about 0.05 Å outwards, and its 3 nearest Y (at first 2.25 to 2.29 Å away) move about 0.05 Å inwards.", "That near the conduction-band bottom, and at so high a charge, (−1/−2) may not lie in the gap at all, given the error of the correction for the cell's size.", "The remaining notes are on the crystal's structure and ground state.", "The crystal lies 29 meV per atom above another structure of this formula, one built by analogy with a form of Ho₃ScO₆, in space group R-3."]}, "run_times": {"this_property": ["Our DFT code, r²SCAN DFPT permittivity and Born charges with their ground state (40 atoms, 3×3×3 k-mesh, further k-points of its own for the field's response): 36 s on 16 vCPUs (AMD EPYC).", "Our DFT code, RPA@r²SCAN dielectric matrix at one q-point with its ground state (40 atoms, 1 k-point, 2,361 empty bands, 100 eV screening cutoff): 55 s on 16 vCPUs (AMD EPYC).", "Our DFT code, DD-RSH-CAM single point (40 atoms, 2×2×2 k-mesh): 84 s on 16 vCPUs (AMD EPYC).", "Our DFT code, DD-RSH-CAM's screened stand-in single point with band energies (40 atoms, 2×2×2 k-mesh, bands at 1 k-point): 2.3 min on 16 vCPUs (AMD EPYC).", "Our DFT code, r²SCAN single point (40 atoms, 3×3×3 k-mesh): 14 s on 4 vCPUs (Intel Xeon).", "Our DFT code, HSE06 single point with band energies (40 atoms, 2×2×2 k-mesh, bands at 1 k-point): 62 s on 16 vCPUs (AMD EPYC).", "Our DFT code, r²SCAN single point with band energies (40 atoms, 32 k-points, bands at 4 k-points): 19 s on 4 vCPUs (Intel Xeon).", "Our DFT code, r²SCAN DFPT Γ-point phonons, permittivity and Born charges with their ground state (40 atoms, 3×3×3 k-mesh, further k-points of its own for the field's response): 97 s on 16 vCPUs (AMD EPYC).", "pydefect, finite-size charge corrections, 18 runs: 2 to 4 s each on 4 vCPUs, summing to 48 s.", "Its runs, timed or not, include those on the perfect crystal, and the semilocal search for the defect's structures."]}}